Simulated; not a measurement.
{"formula": "CsSnTaS5", "space_group": "P-1", "property": "electric field gradients and quadrupole couplings", "method": {"name": "r²SCAN+rVV10", "program": "dft", "known_error": "In our tests on 74 crystals, 83 quadrupole couplings of various elements lay typically 10% from the measured ones, and within 25% four times in five, though small ones can be far off."}, "notes": ["The gradients are for atoms at rest. Vzz is the tensor's principal value of largest size. A coupling is the size of eQVzz/h, for the isotope's tabulated quadrupole moment Q (Stone, IAEA, INDC(NDS)-0833, 2021). A site's number counts its element's sites in the structure's order.", "Spin–orbit coupling is left out, which can move the gradients at and beside Sn and Ta. In our tests it moved some heavy elements' by next to nothing, and Bi's in Bi₂Se₃ by over half.", "The remaining notes are on the crystal's structure and ground state.", "The gap in r²SCAN+rVV10 is typically 20 to 30% too narrow, by our tests."], "values": {"sites": {"Cs": {"Vzz_1e21_V_per_m2": 5.27, "asymmetry": 0.4, "isotope": "133Cs", "quadrupole_coupling_size_MHz": 0.437, "highest_NQR_line_MHz": 0.092}, "Sn": {"Vzz_1e21_V_per_m2": 11.5, "asymmetry": 0.23}, "Ta": {"Vzz_1e21_V_per_m2": -7.76, "asymmetry": 0.67, "isotope": "181Ta", "quadrupole_coupling_size_MHz": 595, "highest_NQR_line_MHz": 122}, "S1": {"Vzz_1e21_V_per_m2": 3.67, "asymmetry": 0.68, "Vzz_axis": "at 78° to its shortest bond (to Ta)", "isotope": "33S", "quadrupole_coupling_size_MHz": 6.16, "highest_NQR_line_MHz": 3.31}, "S2": {"Vzz_1e21_V_per_m2": 11.9, "asymmetry": 0.46, "Vzz_axis": "towards a neighbouring Sn", "isotope": "33S", "quadrupole_coupling_size_MHz": 19.9, "highest_NQR_line_MHz": 10.3}, "S3": {"Vzz_1e21_V_per_m2": 12.3, "asymmetry": 0.37, "Vzz_axis": "towards a neighbouring Sn", "isotope": "33S", "quadrupole_coupling_size_MHz": 20.7, "highest_NQR_line_MHz": 10.6}, "S4": {"Vzz_1e21_V_per_m2": -13.3, "asymmetry": 0.59, "Vzz_axis": "along a", "isotope": "33S", "quadrupole_coupling_size_MHz": 22.3, "highest_NQR_line_MHz": 11.8}, "S5": {"Vzz_1e21_V_per_m2": -3.49, "asymmetry": 0.72, "Vzz_axis": "at 22° to its shortest bond (to Ta)", "isotope": "33S", "quadrupole_coupling_size_MHz": 5.85, "highest_NQR_line_MHz": 3.17}}}, "structure": {"cell": {"a": 7.191, "b": 7.41, "c": 9.145, "alpha": 71.5, "beta": 77.86, "gamma": 74.22}, "sites": [["Cs", "2i", 0.085, 0.3768, 0.3102], ["Sn", "2i", 0.4809, 0.7108, 0.3632], ["Ta", "2i", 0.2575, 0.9665, 0.9944], ["S", "2i", 0.0659, 0.775, 0.9719], ["S", "2i", 0.1766, 0.8972, 0.284], ["S", "2i", 0.2657, 0.1168, 0.7108], ["S", "2i", 0.4284, 0.6241, 0.6504], ["S", "2i", 0.4328, 0.2356, 0.9966]], "relaxed_in": "r²SCAN+rVV10", "starting_structure": "a guess, made by putting other elements into a known structure and scaling its cell"}, "ground_state": {"method": "r²SCAN+rVV10", "program": "dft", "energy_above_hull_meV_per_atom": 45, "magnetic_order": "none"}, "notes_on_the_results": {"notes": ["By Löwdin's projections, S2's p orbital along the axis of Vzz holds 1.33 electrons, and the two across it 1.64 each on average; S3's p orbital along the axis of Vzz holds 1.32 electrons, and the two across it 1.64 each on average; S4's p orbital along the axis of Vzz holds 1.75 electrons, and the two across it 1.41 each on average. These counts move charge from anions to cations, so they compare only between sites with like neighbours, and to about 0.03 electron. In our tests such counts followed large changes of a gradient, but not always those of about 10%."]}, "run_times": {"this_property": ["r²SCAN+rVV10 single point with electric field gradients (16 atoms, 100 k-points): 20 s on 16 vCPUs (Intel Xeon).", "r²SCAN+rVV10 single point (16 atoms, 100 k-points): 25 s on 16 vCPUs (Intel Xeon).", "Together these used 12 vCPU-minutes."]}}